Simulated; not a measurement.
{"formula": "BaSn2S5", "space_group": "Pccn", "property": "an insulator's quasiparticle gap, as photoemission measures it", "method": {"name": "G₀W₀, starting from the crystal as relaxed in r²SCAN+rVV10", "program": "dft", "settings": {"start": "r²SCAN"}, "as_run": ["G₀W₀ from r²SCAN, by the DFT code, on the structure that r²SCAN+rVV10 relaxed in the DFT code, with the screening's full dependence on frequency and without spin–orbit coupling or phonons."], "by_quantity": ["band gap, least direct gap: G₀W₀ from r²SCAN"], "in_general": "One step of many-body perturbation theory corrects a starting functional's band edges for screened exchange and correlation. Excitons, phonons and spin–orbit coupling, which usually lower absorption edges, are left out. Started from r²SCAN it averaged 0.1 eV above 24 simple solids' measured gaps, and started from HSE06 0.3, scattering by 0.2. From r²SCAN, shallow filled d levels left gaps too narrow, by 1.4 eV in CuCl and 0.5 in ZnO, probably partly because our basis is incomplete. The DFT code calculates the quasiparticle levels. Our own scripts extrapolate them in plane waves and k-points, interpolate the corrections onto the crystal's denser bands, and for heavy atoms may estimate spin–orbit coupling from its effect in r²SCAN."}, "notes": ["G₀W₀ from r²SCAN, by the DFT code, on the structure that r²SCAN+rVV10 relaxed in the DFT code, with the screening's full dependence on frequency and without spin–orbit coupling or phonons."], "caution": "Some of these results are doubtful; see the notes after them.", "values": {"band_gap_by_G₀W₀_from_r²SCAN_in_eV": 2.75, "least_direct_gap_by_G₀W₀_from_r²SCAN_in_eV": 2.85, "excess_of_the_least_direct_gap_over_the_band_gap_by_G₀W₀_from_r²SCAN_in_eV": 0.1}, "structure": {"cell": {"a": 6.673, "b": 10.693, "c": 11.352}, "sites": [["Ba", "4c", 0.25, 0.25, 0.1979], ["Sn", "8e", 0.2463, 0.5597, 0.4716], ["S", "4d", 0.25, 0.75, 0.3438], ["S", "8e", 0.0499, 0.5287, 0.6505], ["S", "8e", 0.0708, 0.1357, 0.4364]], "relaxed_in": "r²SCAN+rVV10", "starting_structure": "a measured one from the Crystallography Open Database"}, "notes_on_the_results": {"notes": ["Band gap by G₀W₀: 2.75 eV, indirect, from a point near k = (0, 0, 0.39) to Γ. At their nearest, the two edges' k-points lie 0.22 Å⁻¹ apart. The least direct gap is 2.85 eV, at Γ. Here k is in the reciprocal axes of the conventional cell.", "In r²SCAN without rVV10, G₀W₀'s two edge states lie 1.99 eV apart. With bare exact exchange in place of r²SCAN's exchange and correlation they would lie 8.0 eV apart, so screening takes back 5.3 eV. The quasiparticles' weights Z are 0.76 at the top and 0.79 at the bottom.", "Convergence: 8 k-points, with the screening and the empty bands cut off at 100 eV, give an unconverged 2.74 eV. Extrapolating the mesh, from 4 and 8 points, changes that by 0.00 eV. Extrapolating the basis, by runs with harder PAW files and cutoffs of up to 260 eV on a coarser mesh, and by a remainder that is fitted to higher cutoffs in small cells, changes it by +0.01 eV. An edge lies between the mesh's points, where the correction is interpolated. The numerical error is about ±0.06 eV, mostly from the basis.", "Spin–orbit coupling changes r²SCAN's gap by under 0.02 eV."], "on_the_method": {"caveats": ["An edge lies between the mesh's points, where the correction is interpolated. The numerical error is about ±0.06 eV, mostly from the basis."], "uncertainty_of_the_calculation": {"band gap": "0.06 eV"}}}, "run_times": {"this_calculation": ["G₀W₀@r²SCAN quasiparticle energies with their ground state, 3 runs (32 atoms): from 33 s (4 k-points, 1,975 bands, 100 eV screening cutoff) to 85 s (8 k-points, 1,975 bands, 100 eV screening cutoff) on 16 vCPUs (AMD EPYC), summing to 2.8 min.", "G₀W₀@r²SCAN quasiparticle energies with their ground state (32 atoms, 2 k-points, 1,975 bands, 100 eV screening cutoff): 2.1 min on 4 vCPUs (Intel Xeon).", "G₀W₀@r²SCAN quasiparticle energies with their ground state, 2 runs (32 atoms, 2 k-points): 63 s (4,066 bands, 165 eV screening cutoff) and 4.7 min (7,879 bands, 260 eV screening cutoff) on 60 vCPUs (AMD EPYC).", "r²SCAN+rVV10 single point with band energies, 2 runs (32 atoms, 12 k-points): 14 s (bands at 1 k-point) and 16 s (bands at 2 k-points) on 4 vCPUs (AMD EPYC).", "r²SCAN single point (32 atoms, 12 k-points): 22 s on 4 vCPUs (AMD EPYC).", "r²SCAN single point (32 atoms, 54 k-points): 13 s on 16 vCPUs (AMD EPYC).", "r²SCAN single point with band energies, 3 runs (32 atoms, 12 k-points): from 9 s (bands at 7 k-points) to 22 s (bands at 48 k-points) on 16 vCPUs (AMD EPYC), summing to 45 s.", "r²SCAN single point with band energies (32 atoms, 12 k-points, bands at 2 k-points): 14 s on 4 vCPUs (AMD EPYC).", "r²SCAN+SOC single point with band energies (32 atoms, 12 k-points, with a search for the band edges over many further k-points): 59 s on 16 vCPUs (Intel Xeon).", "Together these used 7.3 vCPU-hours."]}}